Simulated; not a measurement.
{"formula": "Sr2CoNbO6", "space_group": "Fm-3m", "property": "band gap under pressure", "method": {"name": "r²SCAN+U (U = 2.3 eV on Co), from cells of slightly less and more volume with the shape and atoms relaxed, at 0 K", "program": "dft", "known_error": "In our tests of r²SCAN on nine mostly stiff crystals without moments, the gap's dE/d ln V was on average 1.0 eV from the measured one and its dE/dP 7 meV per GPa, though a soft crystal's error per GPa can be many times that."}, "notes": ["The remaining notes are on the crystal's structure and ground state.", "In a compound of low-spin Fe, Co or Ni without moments, the gap in r²SCAN+U can be too wide as well as too narrow."], "structure": {"cell": {"a": 7.771}, "sites": [["Sr", "8c", 0.25, 0.25, 0.25], ["Co", "4a", 0, 0, 0], ["Nb", "4b", 0.5, 0.5, 0.5], ["O", "24e", 0.2462, 0, 0]], "relaxed_in": "r²SCAN+U (U = 2.3 eV on Co)", "starting_structure": "a calculated one from the Alexandria database"}, "values": {"gap_slope_with_pressure_meV_per_GPa": 17.3, "gap_slope_with_log_volume_eV": -3.25, "least_direct_gap_slope_with_log_volume_eV": -3.31, "hydrostatic_bulk_modulus_GPa": 188}, "ground_state": {"method": "r²SCAN+U", "program": "dft", "energy_above_hull_meV_per_atom": 0, "band_gap_eV": 2.46, "magnetic_order": "none"}, "notes_on_the_results": {"notes": ["With 2% less and more volume (steps of 0.02 in ln V), and the shape and atoms relaxed, the pressure changes by +3.92 and −3.58 GPa, which is a bulk modulus of 188 GPa.", "The r²SCAN+U gap changes by +64 meV when squeezed and by −66 meV when stretched, so dE/d ln V is −3.25 eV and dE/dP is 17.3 meV per GPa.", "The least direct gap changes by +66 meV when squeezed and by −67 meV when stretched, so its dE/d ln V is −3.31 eV and its dE/dP is 17.6 meV per GPa."]}, "run_times": {"this_property": ["r²SCAN+U relaxation in a fixed cell, 3 runs (10 atoms, 7×7×7 k-mesh): from 10 s (1 step) to 16 s (3 steps) on 4 vCPUs (AMD EPYC), summing to 41 s.", "r²SCAN+U single point with band energies, 3 runs (10 atoms, 7×7×7 k-mesh, bands at 21 k-points): 9 s each on 4 vCPUs (AMD EPYC), summing to 27 s.", "Together these used 4.5 vCPU-minutes."]}}